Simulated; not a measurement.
{"material": "amorphous Si₉₁Ti₉ oxide", "family": "silicate, aluminate and oxynitride glasses", "design": {"Al": 0, "Mg": 0, "Sr": 0, "La": 0, "Y": 0, "Sc": 0, "Ta": 0, "Ti": 9, "nitrogen": 0}, "nominal_atomic_percent": {"Si": 30.33, "Ti": 3.0, "O": 66.67}, "method": "A learned potential (a NEP fitted to r²SCAN) cooled 16 melts of about 399 atoms from 4074 K at 7 K/ps in LAMMPS. Anions were kept from pairing in the melts, and any percentage of N in the name is of the anions. The densities and neighbours are the potential's, at 300 K, over the 16 that stayed amorphous. The mean coordination counts the anions around a cation, which lie within 2.1 Å of Si and 2.55 Å of Ti. The neighbours are counted in the same way. The rest are means over small cells, which the potential quenched faster. r²SCAN in the DFT code relaxed the atoms without spin, in a cell whose volume the potential had set, and HSE06 was run on the result. A gap lies between a cell's highest filled and lowest empty levels at Γ, so tail and defect states count. The formation energy is from the elements' crystals and O₂ and N₂ molecules, with no correction. The quench is many orders of magnitude faster than any real melt's, and the glass has no hydrogen or pores, so a deposited film may be denser or lighter. This composition may crystallise or unmix when it is really melted.", "check_against_measurements": {"summary": "This method's density was compared with 56 measurements on bulk silicate, aluminate and oxynitride glasses, of which 23 were new after the potential's last refit. It was 4% low on average and 11% low at worst, in the only glass with Ta, and a change between two glasses was off by 3.7% (root mean square). Only one glass had Ti, and every one with nitrogen also had Mg, Sr, Sc, Y or La. The number density is the same quantity over the known mean mass, so it has the same errors. No deposited film was compared, and nor was any gap, formation energy or coordination number.", "properties": {"density": {"bar": "met", "least_change_taken_as_resolved": "8%"}, "number density": {"bar": "met", "least_change_taken_as_resolved": "8%"}}}, "density_g_per_cm3": {"mean": 2.226, "standard_error": 0.006}, "atoms_per_nm3": {"mean": 64.996, "standard_error": 0.184}, "mean_coordination": {"mean": 4.019, "standard_error": 0.003}, "formation_energy_ev_per_atom": {"mean": -2.926, "standard_error": 0.01}, "r2scan_gap_ev": {"mean": 4.41, "standard_error": 0.084}, "hse06_gap_ev": {"mean": 5.778, "standard_error": 0.089}, "each_glass_density_g_per_cm3": [2.194, 2.18, 2.21, 2.214, 2.27, 2.224, 2.231, 2.21, 2.233, 2.218, 2.259, 2.241, 2.27, 2.206, 2.228, 2.223], "neighbours": {"Si": {"O": {"number": 4.001, "distance_angstrom": 1.624}}, "Ti": {"O": {"number": 4.203, "distance_angstrom": 1.856}}}, "small_cells": {"asked": 6, "relaxed": 6, "with_hse06": 6, "whose_relaxation_ended_early": 0, "with_crystalline_order": 0}, "run_times": ["a learned potential's quench at 7 K/ps in LAMMPS, 4 melts to a run, 4 runs (399 atoms): 3,590 to 3,691 s each on 4 vCPUs (AMD EPYC).", "a learned potential's quench of 6 small cells in LAMMPS (81 atoms): 178 s on 4 vCPUs (AMD EPYC).", "r²SCAN relaxation, 6 runs (81 atoms): 25 to 143 s each on 16 vCPUs (AMD EPYC, Intel Xeon).", "r²SCAN single point, 6 runs (81 atoms): 7 to 16 s each on 16 vCPUs (AMD EPYC, Intel Xeon).", "HSE06 single point, 6 runs (81 atoms): 17 to 25 s each on 16 vCPUs (AMD EPYC, Intel Xeon)."]}